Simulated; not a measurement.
{"formula": "Sr5Bi3", "space_group": "P6_3/mcm", "property": "electric field gradients and quadrupole couplings", "method": {"name": "r²SCAN+rVV10", "program": "dft", "known_error": "In our tests on 74 crystals, none a known magnet or with a U, 83 quadrupole couplings lay typically 10% from the measured ones, but small ones can be far off, and in four salts with nearly degenerate d orbitals Fe's Mössbauer splittings were mostly 1.6 to 3 times too large."}, "notes": ["The gradients are for atoms at rest. Vzz is the tensor's principal value of largest size. A coupling is the size of eQVzz/h, for the isotope's tabulated quadrupole moment Q (Stone, IAEA, INDC(NDS)-0833, 2021, and for Bi arXiv:2503.19488). A site's number counts its element's sites in the structure's order. The gradients are calculated with harder PAW data than usual, which can change the gradients at elements other than Bi by about a tenth.", "Spin–orbit coupling is left out, which can move the gradients at and beside Bi. In our tests it moved some heavy elements' by next to nothing, and Bi's in Bi₂Se₃ by over half.", "The gradients are those of the magnetic state, whose order, uneven filling of the orbitals or slight distortion can give a site a gradient or an asymmetry that the structure's symmetry forbids. Where it makes a site's atoms differ, the largest is given. An NQR line leaves out the hyperfine field of that order, which would split it.", "The remaining notes are on the crystal's structure and ground state.", "r²SCAN+rVV10 can give a metal moments that are too large, or that the real one lacks, and can choose the wrong order."], "caution": "Some of these results are doubtful; see the notes after them.", "structure": {"cell": {"a": 9.672, "c": 7.479}, "sites": [["Sr", "4d", "1/3", "2/3", 0], ["Sr", "6g", 0.2518, 0, 0.25], ["Bi", "6g", 0.6097, 0, 0.25]], "relaxed_in": "r²SCAN+rVV10", "starting_structure": "a calculated one from the Materials Project"}, "values": {"sites": {"Sr1": {"Vzz_1e21_V_per_m2": 1.51, "asymmetry": 0.0, "isotope": "87Sr", "quadrupole_coupling_size_MHz": 11.1, "highest_NQR_line_MHz": 1.85}, "Sr2": {"Vzz_1e21_V_per_m2": -4.8, "asymmetry": 0.52, "isotope": "87Sr", "quadrupole_coupling_size_MHz": 35.4, "highest_NQR_line_MHz": 5.77}, "Bi": {"Vzz_1e21_V_per_m2": 13.1, "asymmetry": 0.66, "Vzz_axis": "along c", "isotope": "209Bi", "quadrupole_coupling_size_MHz": 134, "highest_NQR_line_MHz": 21.5}}}, "ground_state": {"method": "r²SCAN+rVV10", "program": "dft", "energy_above_hull_meV_per_atom": 0, "magnetic_order": "ferromagnetic", "kind_of_order_is_decided_in_this_method": false}, "notes_on_the_results": {"notes": ["By Löwdin's projections, Bi's p orbital along the axis of Vzz holds 1.29 electrons, and the two across it 1.33 each on average. These counts move charge from anions to cations, so they compare only between sites with like neighbours, and to about 0.03 electron. In our tests an imbalance of under 0.2 electron followed the gradient poorly.", "At Sr1 and Sr2, a coarser mesh of k-points may change the gradient by up to a quarter, or by 0.04 × 10²¹ V/m² where it is small.", "The remaining notes are on the crystal's structure and ground state.", "The magnetic order is undecided, since a rougher run with opposed spins, which are slight within the atomic spheres, ended near or below parallel spins and wasn't followed up."]}, "run_times": {"this_property": ["r²SCAN+rVV10 single point with electric field gradients, 2 runs (16 atoms, spin-polarised, 800 eV cutoff): 1.7 min (175 k-points) and 3.3 min (441 k-points) on 16 vCPUs (AMD EPYC).", "r²SCAN+rVV10 single point (16 atoms, 175 k-points, spin-polarised): 55 s on 16 vCPUs (AMD EPYC).", "Together these used 95 vCPU-minutes."]}}